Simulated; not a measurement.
{"formula": "SrCa8As6", "space_group": "R-3", "property": "lattice thermal conductivity", "of": {"temperature_K": 600}, "method": {"name": "the phonons' Boltzmann equation with three-phonon, four-phonon and isotope scattering, and wave-like tunnelling between branches, on forces from r²SCAN+rVV10", "program": "The DFT code, phono3py 4.13 and FourPhonon 1.3, with our own scripts for the force constants", "known_error": "In our test of r²SCAN near 300 K on 7 crystals with such strongly damped phonons, it was typically a factor of 1.4 from the measured value, and mostly too low."}, "notes": ["Sr and Ca are ordered here on sites with like surroundings, over which a real sample may mix them at random. The conductivity is the ordered model's. Scattering by disorder is left out, so the disordered alloy's may be several times lower, above all where it mixes unlike masses.", "The conductivity is a mean over directions, for the perfect lattice as it is at 0 K, whether or not that survives to this temperature.", "The force constants were fitted to the forces in 92 randomly displaced supercells, with Born charges found by perturbation theory with r²SCAN.", "The strongest bonds set the cubic forces' share, which says little of a loosely held atom.", "The carriers' medians are weighted by the heat that each mode carries, and that of the free path needn't be the product of the other two. These medians follow whichever modes still carry the heat, so more scattering can raise them.", "Branches are counted from the lowest at each wavevector.", "The phonons' mesh has 441 wavevectors, and a listed mode's share of the heat is that of all its equivalent wavevectors together. The modes nearest Γ also stand for the longer waves that the mesh misses, so their shares, and those of the lowest frequencies, depend on the mesh.", "Tunnelling between branches is in the conductivity, and is left out of the shares of the heat and of the medians.", "An element's sites are numbered in the order in which the structure lists them.", "Wavevectors q are in the reciprocal axes of the conventional cell.", "The remaining notes are on the crystal's structure and ground state.", "The gap in r²SCAN+rVV10 is typically 20 to 30% too narrow, by our tests."], "caution": "Some of these results are doubtful; see the notes after them.", "structure": {"cell": {"a": 8.282, "c": 21.805}, "sites": [["Sr", "3a", 0, 0, 0], ["Ca", "6c", 0, 0, 0.333], ["Ca", "18f", 0.0006, 0.335, 0.7816], ["As", "18f", 0.0008, 0.3375, 0.9224]], "relaxed_in": "r²SCAN+rVV10", "starting_structure": "a calculated one from the Alexandria database"}, "values": {"conductivity_W_per_m_K": 1.1, "conductivity_by_axis_W_per_m_K": {"a": 1.1, "b": 1.1, "c": 1.2}, "isotopically_pure_conductivity_W_per_m_K": 1.1, "conductivity_in_100_nm_grains_W_per_m_K": 0.99, "conductivity_by_axis_within_one_100_nm_grain_W_per_m_K": {"a": 0.92, "b": 0.92, "c": 1.1}, "frequency_below_which_heat_is_carried_in_100_nm_grains_cm-1": {"50%": 50, "90%": 123}, "percent_of_heat_by_the_lowest_three_branches_in_100_nm_grains": 64, "lattice_thermal_diffusivity_mm2_per_s": 0.8, "isochoric_heat_capacity_MJ_per_m3_K": 1.42, "heat_carriers": {"median_free_path_nm": 12, "median_speed_km_per_s": 2.9, "median_lifetime_ps": 3.2, "percent_of_heat_capacity_that_carries_half_the_heat": 0.73}, "frequency_below_which_heat_is_carried_cm-1": {"50%": 42, "90%": 110}, "percent_of_heat_by_frequency_cm-1": {"0 to 20": 11, "20 to 40": 34, "40 to 60": 22, "60 to 80": 13, "80 to 100": 8, "100 to 120": 3, "120 to 140": 2, "140 to 160": 2, "over 160": 4}, "percent_of_heat_by_branch": {"1": 19, "2": 30, "3": 21, "4": 6, "5": 4, "6": 2, "7 to 45": 19}, "modes_that_carry_the_most_heat": [{"branch": 2, "at": "q = (1/7, 0, 0)", "equivalent_wavevectors": 6, "frequency_cm-1": 23, "speed_km_per_s": 3.3, "lifetime_ps": 28, "percent_of_heat": 9.5}, {"branch": 3, "at": "q = (1/7, 0, 0)", "equivalent_wavevectors": 6, "frequency_cm-1": 32, "speed_km_per_s": 4.7, "lifetime_ps": 7.3, "percent_of_heat": 5.0}, {"branch": 3, "at": "q = (0, 1/7, 1/3)", "equivalent_wavevectors": 6, "frequency_cm-1": 42, "speed_km_per_s": 4.9, "lifetime_ps": 4.7, "percent_of_heat": 2.8}, {"branch": 3, "at": "q = (1/7, 0, 1/3)", "equivalent_wavevectors": 6, "frequency_cm-1": 42, "speed_km_per_s": 4.9, "lifetime_ps": 4.6, "percent_of_heat": 2.8}, {"branch": 1, "at": "q = (1/7, 1/7, 1/3)", "equivalent_wavevectors": 6, "frequency_cm-1": 34, "speed_km_per_s": 3.4, "lifetime_ps": 11, "percent_of_heat": 2.7}, {"branch": 1, "at": "q = (0, 1/7, 1/3)", "equivalent_wavevectors": 6, "frequency_cm-1": 17, "speed_km_per_s": 2.7, "lifetime_ps": 12, "percent_of_heat": 2.3}, {"branch": 1, "at": "q = (1/7, 0, 1/3)", "equivalent_wavevectors": 6, "frequency_cm-1": 17, "speed_km_per_s": 2.8, "lifetime_ps": 11, "percent_of_heat": 2.1}, {"branch": 3, "at": "q = (0, 0, 1/3)", "equivalent_wavevectors": 2, "frequency_cm-1": 18, "speed_km_per_s": 3.5, "lifetime_ps": 22, "percent_of_heat": 2.1}], "heat_capacity_weighted_anharmonic_linewidth_percent_of_frequency": 5.8, "cubic_forces_at_classical_thermal_displacements_percent_of_harmonic": 26, "four_phonon_percent_of_heat_carrying_phonons_scattering": 12, "tunnelling_percent_of_conductivity": 27}, "ground_state": {"method": "r²SCAN+rVV10", "program": "dft", "energy_above_hull_meV_per_atom": 20, "magnetic_order": "none"}, "notes_on_the_results": {"notes": ["The conductivity would be 10% higher without four-phonon scattering, and unchanged in the relaxation-time approximation.", "Our own correction for the longest sound waves, which phono3py's mesh samples poorly, gives 11% of the conductivity.", "The grains' walls are taken to scatter every phonon. The conductivity in grains includes 0.31 W/(m K) of tunnelling, which was calculated again with the walls' scattering added to the modes' widths. The values by axis within one grain include tunnelling.", "Tunnelling isn't calculated again for the mean values without four-phonon scattering and with one isotope of each element, but is held at 0.31 W/(m K).", "By the fitted force constants, the lowest optical mode at Γ is 73 cm⁻¹, with 53% of its kinetic energy on As, 25% on Ca (20% on Ca2) and 22% on Sr; and the lowest mode of the waves that double the cell, at q = (0, 1/2, 1), is 42 cm⁻¹, with 43% of its kinetic energy on As, 37% on Ca (33% on Ca2) and 20% on Sr. A mode can be low because its atoms are heavy, so these shares needn't show which atom is held most loosely.", "At 600 K its phonons are strongly damped. Heat then also shifts their frequencies, which is left out, and can change the value by a third or more.", "A separate calculation of its harmonic spectrum, by frozen waves, found no imaginary mode at its own wavevectors."]}, "run_times": {"this_property": ["Drawing of randomly displaced supercells: 1 s on 4 vCPUs (Intel Xeon).", "r²SCAN+rVV10 single point, 96 runs: from 6 s (45 atoms, 4 k-points) to 42 s (75 atoms, 9 k-points) on 16 vCPUs, summing to 32 min.", "r²SCAN DFPT permittivity and Born charges with their ground state (15 atoms, 50 k-points, further k-points of its own for the field's response): 25 s on 16 vCPUs (AMD EPYC).", "phono3py and FourPhonon, phonon Boltzmann transport with three-phonon scattering and randomly sampled four-phonon processes, after a fit of force constants to given forces (15 atoms, 441 three-phonon q-points): 5.2 min on 16 vCPUs (AMD EPYC).", "Together these used 10 vCPU-hours."]}}